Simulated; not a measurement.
{"formula": "Zr3Au2Zn", "space_group": "P4/mmm", "property": "plasma frequency and Fermi velocity", "method": {"name": "r²SCAN", "program": "The DFT code and BoltzTraP2 26.3.1", "known_error": "In our tests on 28 metals, its plasma frequencies missed the measured ones by 13% in the median and were mostly too high, most of all in the magnets Fe and FeSn, at 1.7 and 2.6 times the measured."}, "notes": ["BoltzTraP2 interpolated the bands from 240 irreducible k-points. The sums over the Fermi surface are at 300 K, without spin–orbit coupling. The plasma frequency is Drude's, unscreened. All electrons are taken to have one mean free path λ, which isn't calculated. Correlations that make electrons heavier are left out.", "These are the figures of the magnetic order that is given, and can change much with that order.", "The remaining notes are on the crystal's structure and ground state.", "r²SCAN can give a metal moments that are too large, or that the real one lacks, and can choose the wrong order."], "caution": "The crystal's structure or ground state is in some doubt; see the notes after the results.", "values": {"plasma_frequency_eV": 3.2, "rms_fermi_velocity_1e5_m_per_s": 3.44, "resistivity_times_mean_free_path_1e-16_ohm_m2": 18.0, "lowest_plasma_frequency_eV": 1.39, "highest_plasma_frequency_eV": 3.8, "resistivity_times_mean_free_path_along_best_axis_1e-16_ohm_m2": 12.9, "resistivity_times_mean_free_path_along_worst_axis_1e-16_ohm_m2": 83.3}, "structure": {"cell": {"a": 3.387, "c": 10.209}, "sites": [["Zr", "1a", 0, 0, 0], ["Zr", "2g", 0, 0, 0.3407], ["Au", "2h", 0.5, 0.5, 0.183], ["Zn", "1d", 0.5, 0.5, 0.5]], "relaxed_in": "r²SCAN", "starting_structure": "a calculated one from the Alexandria database"}, "ground_state": {"method": "r²SCAN", "program": "dft", "energy_above_hull_meV_per_atom": 65, "magnetic_order": "antiferromagnetic", "kind_of_order_is_decided_in_this_method": false}, "notes_on_the_results": {"notes": ["The plasma frequency is 3.80 eV in the ab plane and 1.39 along c, with a root mean square of 3.20. On their own k-mesh, these sums have 0.65 states per eV and atom at the Fermi level.", "The resistivity times λ is 12.9 × 10⁻¹⁶ Ω m² in the ab plane and 83.3 along c, with a harmonic mean of 18.0.", "The remaining notes are on the crystal's structure and ground state.", "The magnetic order is undecided, since the lowest states are too close to rank with confidence."]}, "run_times": {"this_property": ["r²SCAN single point with band energies, 5 runs (12 atoms, 484 k-points, spin-polarised): from 19 s (bands at 56 k-points) to 48 s (bands at 320 k-points) on 16 vCPUs, summing to 2.6 min.", "BoltzTraP2, band interpolation and Boltzmann transport, 3 runs (12 atoms, 16 bands): from 5 s (56 irreducible k-points) to 6 s (240 irreducible k-points) on 4 vCPUs (Intel Xeon), summing to 16 s.", "Together these used 43 vCPU-minutes."]}}